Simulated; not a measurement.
{"formula": "Bi(SeO3)Cl", "space_group": "P2_12_12_1", "property": "Seebeck coefficient against doping and temperature", "of": {"carriers": "holes"}, "method": {"name": "Boltzmann equation at a constant relaxation time, on HSE06's bands with spin–orbit coupling, as our own script fitted them to its levels and r²SCAN's", "program": "The DFT code and BoltzTraP2 26.3.1", "known_error": "In our only tests with gaps over 1 eV in r²SCAN, on three oxides and TiCoSb, whose gaps reach 2.2 eV, it fell short of all 14 measured coefficients, typically by a third. Our checks add no k-points between the lines that a note describes, so a value can occasionally be off by several times what they show, above all where many bands cross near an edge, as in a supercell."}, "notes": ["Each mass is that of one parabolic band with as many holes and the same conductivity or Seebeck coefficient.", "The values without an axis are for grains of all orientations side by side.", "While one sign of carrier conducts, the coefficient depends on how the relaxation time changes with energy, and not on its length. The second set of values has scattering in proportion to the density of states, which in doped crystals missed measurements by more, nearly always falling short, and sometimes had the wrong sign.", "Doping only moves the Fermi level in the static crystal's bands, which is crude at 10²¹ per cm³. Phonon drag and polarons are left out, and whether the crystal can be so doped or so heated isn't calculated.", "The remaining notes are on the crystal's structure and ground state.", "With spin–orbit coupling a gap in r²SCAN is usually too narrow, so it needn't be nearer the real one than the gap without."], "caution": "Some of these results are doubtful; see the notes after them.", "values": {"net_doping_per_cm3": [1e+18, 1e+19, 1e+20, 1e+21], "seebeck_coefficient_microvolt_per_K": {"300 K": [702, 504, 309, 139], "600 K": [783, 585, 387, 193], "900 K": [818, 620, 422, 224]}, "seebeck_coefficient_with_scattering_by_density_of_states_microvolt_per_K": {"300 K": [624, 427, 233, 76], "600 K": [751, 552, 356, 180], "900 K": [812, 614, 417, 228]}, "seebeck_coefficient_by_axis_microvolt_per_K": {"a": {"300 K": [null, 490, 298, null], "600 K": [null, null, null, null], "900 K": [null, null, null, null]}, "b": {"300 K": [701, 503, 308, 130], "600 K": [772, 574, 376, 180], "900 K": [809, 611, 412, 215]}, "c": {"300 K": [709, 511, 316, 149], "600 K": [796, 598, 400, 206], "900 K": [825, 627, 429, 230]}}, "conductivity_over_relaxation_time_1e18_per_ohm_m_s": {"300 K": [0.0046, 0.046, 0.45, 3.7], "600 K": [0.003, 0.03, 0.3, 2.7], "900 K": [0.0024, 0.024, 0.23, 2.2]}, "conductivity_over_relaxation_time_by_axis_1e18_per_ohm_m_s": {"a": {"300 K": [null, 0.025, 0.24, null], "600 K": [null, null, null, null], "900 K": [null, null, null, null]}, "b": {"300 K": [0.0065, 0.065, 0.64, 5.2], "600 K": [0.004, 0.04, 0.4, 3.5], "900 K": [0.003, 0.03, 0.3, 2.7]}, "c": {"300 K": [0.0048, 0.048, 0.47, 4.0], "600 K": [0.0035, 0.035, 0.34, 3.2], "900 K": [0.0029, 0.028, 0.28, 2.7]}}, "fermi_level_below_the_valence_band_top_eV": {"300 K": [-0.15, -0.09, -0.03, 0.05], "600 K": [-0.36, -0.24, -0.12, 0.01], "900 K": [-0.59, -0.41, -0.23, -0.05]}, "conductivity_mass_in_electron_masses": {"300 K": [6.1, 6.1, 6.3, 7.7], "600 K": [9.4, 9.4, 9.5, 11], "900 K": [12, 12, 12, 13]}, "seebeck_mass_in_electron_masses": {"300 K": [5.0, 5.0, 5.1, 5.5], "600 K": [4.7, 4.7, 4.7, 4.5], "900 K": [4.1, 4.1, 4.1, 3.9]}, "highest_power_factor_over_relaxation_time_1e10_W_per_m_K2_s": {"300 K": 7.2, "600 K": 10, "900 K": 11}, "doping_at_that_power_factor_per_cm3": {"300 K": 8e+20, "600 K": 1e+21, "900 K": 1e+21}, "seebeck_coefficient_at_that_power_factor_microvolt_per_K": {"300 K": 156, "600 K": 193, "900 K": 224}, "gap_of_these_bands_eV": 4.07}, "structure": {"cell": {"a": 6.537, "b": 7.998, "c": 8.651}, "sites": [["Bi", "4a", 0.0347, 0.1947, 0.3274], ["Se", "4a", 0.1546, 0.0935, 0.9494], ["Cl", "4a", 0.2477, 0.5175, 0.8553], ["O", "4a", 0.1174, 0.8887, 0.3531], ["O", "4a", 0.1693, 0.8789, 0.9653], ["O", "4a", 0.2346, 0.1549, 0.1286]], "relaxed_in": "r²SCAN", "starting_structure": "a calculated one from the Materials Project"}, "ground_state": {"method": "r²SCAN", "program": "dft", "energy_above_hull_meV_per_atom": 0, "magnetic_order": "none"}, "notes_on_the_results": {"notes": ["The holes are so heavy that they may hop rather than move in bands, which the calculation assumes.", "The bands are r²SCAN's, corrected by a fit to HSE06's own levels at 36 k-points. Near the edges the fit misses a point that is left out of it by about 3 meV, on average.", "The bands have a gap of 4.07 eV, against a gap of 3.36 eV in r²SCAN with spin–orbit coupling.", "Within 0.3 eV of their top, the valence bands have maxima at Γ (one valley), at the zone-boundary point k = (0.5, 0, 0.5) (one valley, 0.09 eV lower), at Γ (one valley, 0.10 eV lower), at the zone-boundary point k = (0, 0.5, 0) (one valley, 0.24 eV lower) and further off at other points. Here k is in the reciprocal axes of the conventional cell. Valleys with a barrier of under 15 meV between them count as one. Where two bands cross, the interpolation can make the crossing look like a valley.", "The sums count the calculated bands' states within 1.2 eV of the band edges, with BoltzTraP2's limit on the Fermi function's argument (fd._FD_XMAX) set to 60. For the second set, our script finds the mean squared velocity at each energy in bins of 0.005 meV, on up to eight randomly shifted k-meshes.", "BoltzTraP2 interpolated the bands from 326 k-points that symmetry leaves distinct, and misses further points near the edges by about 1 meV. The crystal's lattice planes lie up to 8.7 Å apart, so each k-point near a band edge was put on a line of 12 across the zone, at right angles to those planes. As a check, the sums were repeated with lines of half as many, and with a Fourier series that is smoother from one line to the next, each time with other random shifts. That changes the given tables of Seebeck coefficients and conductivities by 5% or less, with a coefficient's size taken as at least 86 μV/K and at most 500. Any that it changes by over 5%, or doesn't give, is null, as is an axis's coefficient wherever its conductivity is. So is any mass or power factor that rests on one, or itself changes by over 10%, or whose best doping isn't settled.", "The highest power factor is sought among the dopings of 10¹⁷ to 10²¹ per cm³ that give the coefficient the carriers' own sign, and leave the Fermi level within 0.5 eV of the gap. At 600 and 900 K it is still rising at one of those limits.", "The remaining notes are on the crystal's structure and ground state.", "Without spin–orbit coupling, a wide gap in r²SCAN of an oxide of Bi is typically within about 10% of the measured edge of absorption."]}, "run_times": {"this_property": ["r²SCAN+SOC single point with band energies, 7 runs (24 atoms, 24 k-points): from 19 s (bands at 6 k-points) to 77 s (bands at 26 k-points) on 16 vCPUs, summing to 6.0 min.", "Gaussian-process model of a hybrid's correction to the bands, 3 runs: 2 s each on 4 vCPUs (AMD EPYC), summing to 6 s.", "HSE06+SOC single point with band energies, 5 runs (24 atoms, 12 k-points, bands at 6 k-points, light settings): 4.4 to 7.3 min each on 32 vCPUs (Intel Xeon), summing to 29 min.", "r²SCAN+SOC single point with band energies, 4 runs (24 atoms, 24 k-points): from 76 s to 5.7 min (both of those: bands at 58 k-points) on 16 vCPUs (Intel Xeon), summing to 13 min.", "BoltzTraP2, band interpolation and Boltzmann transport, 3 runs (24 atoms, 36 bands): from 29 s (326 irreducible k-points) to 42 s (185 irreducible k-points) on 4 vCPUs (AMD EPYC), summing to 1.8 min.", "BoltzTraP2, band interpolation and search for valleys (24 atoms, 36 bands, 101 irreducible k-points): 4 s on 4 vCPUs (AMD EPYC).", "Together these used 21 vCPU-hours."]}}